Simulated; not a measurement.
{"film": "amorphous InGaZnO₄ of low density (5.53 g/cm³)", "defect": "an oxygen vacancy", "method": "Plane-wave PAW DFT in VASP 6.6.1, with the potentials In_d, Ga_d_GW, Zn, O and H, at 450 eV, in a periodic amorphous cell of about 72 metal atoms, made self-consistent at the one k-point (¼, ¼, ¼). Each run begins with a rough one in PBEsol, which in a charged cell gives a BRMIX warning, as it starts from neutral atoms. Every run is a single point at a structure that r²SCAN relaxed in our DFT code, in a cell that a learned potential had quenched. A defect's structure is a minimum from a search about one site. It needn't be the lowest there, nor its charge the stable one. The cell has one defect for about 100 O, and a uniform background cancels any charge. Its O are matched to the perfect film's by the least movement, which also names any vacant site, and a distance from the defect is from the nearest of that site and its H. r²SCAN and LAK are meta-GGAs, and HSE06 is a screened hybrid. A hyperfine coupling, as ESR or ENDOR sees it, is between the cell's one unpaired electron and a nucleus, with the atoms at rest, scalar relativity and no spin–orbit coupling. It has an isotropic (Fermi contact) part and a dipolar one, and its principal values include both. The core's polarisation is included for O, and left out for the metals. The nuclear g-factors are 5.586 for ¹H, −0.758 for ¹⁷O, 1.231 for ¹¹⁵In, 1.344 for ⁶⁹Ga and 0.350 for ⁶⁷Zn, from PySCF's table. An atom's spin is that within its own sphere, so the atoms' spins add up to less than one, and H's small sphere holds only about 37% of a neutral H atom's. The spread is the share of the atoms over which the spin lies, by the participation ratio of their spins' sizes. The pattern's standard deviation is that in field of all the ESR lines together, resolved splittings included, from the couplings of all the cell's In, Ga and H, taken as those isotopes, over all directions, at a g of 2 and in a much greater field. It isn't one line's width, and where one nucleus gives most of it, ESR may see separate lines. In, Ga and Zn count as bonded to O within 2.65, 2.35 and 2.5 Å, and to H within 2.45, 2.2 and 2.25, and H to O within 1.3.", "film's_making": "The film is modelled by 8 cubic, periodic and stoichiometric cells of 168 atoms, with no surface and no hydrogen of their own. A learned potential cooled each from a melt, at 10 K/ps from 1,900 to 700 K, in a swollen box that it then released, which left it less dense, with wider voids. r²SCAN relaxed the cells to zero pressure, though a cube keeps a shear stress of about 1 GPa, and aged them: it put a vacancy (neutral, and +2) or a proton at each O, or a hydride beside each metal atom, relaxed, undid that and relaxed again, and kept any form that was over 0.04 eV lower with no O–O or metal–metal bond. A wider search can still find lower ones. A sputtered or ALD film isn't made so, and its structure may differ.", "known_errors": "Such a form is almost never the stable one, and many sites have none. Of about 2,100, 99% lay over the mean of the two neighbouring charges in HSE06, and a neutral H atom by 1.7 to 3.2 eV. In eight small radicals in r²SCAN, each element's largest principal values were on average within 3% of those of PySCF with all electrons. In another, whose spin lies in a p orbital of O, r²SCAN's isotropic part there was 50% too large, and HSE06's 4%. At a Zn with spin in its d shell, the core's term that is left out can exceed the isotropic coupling. In six defects' cells in r²SCAN, four k-points moved the largest isotropic coupling by at most 3%, though in three the gap closed, so a larger cell, which wasn't tried, might not hold the electron so. LAK's and HSE06's values are at r²SCAN's structure, and would differ at their own. No second code has repeated a film.", "lab_check": "Against the largest principal values at ten nuclei, of interstitial Zn in ZnSe, H in CaF₂, muonium in MgO and the radicals ZnH, GaO and InO, HSE06's median miss was 5%, with eight within 30%, which passes our bars of 15% and three quarters. r²SCAN's was 5%, and LAK's 6%. But the only Ga and In among them, in GaO and InO, were 46 and 68% too small in HSE06, 30 and 44% in r²SCAN, and 10 and 12% in LAK. We found no measured coupling of a vacancy, or in a film.", "series": "Hyperfine couplings: oxygen vacancies in amorphous InGaZnO₄ of low density (5.53 g/cm³)", "cell": {"name": "cell 8, site 85", "atoms_with_no_defect": "In24 Ga24 Zn24 O96", "side_Å": 13.19, "film's_density_g/cm³": 5.53}, "charge": "+1", "metals_about_the_vacant_site_in_the_perfect_film": "In2Zn", "atoms_within_4_Å_of_the_defect_or_described_below,_by_their_numbers_in_this_cell,_xyz_in_Å": "the vacant site: 0.00 0.00 0.00; In 15: -0.73 -1.94 -0.14; In 21: -0.83 1.72 -0.89; O 130: 1.31 2.22 -0.31; Zn 57: 2.52 0.82 0.12; O 72: 1.12 -2.40 0.83; O 152: -0.11 1.03 -2.72; O 135: -2.60 -1.50 0.90; O 149: -2.16 -1.44 -1.89; O 124: -2.03 2.48 1.02; O 116: 2.79 0.21 1.88; O 136: -1.81 0.43 3.05; Zn 61: -1.45 -0.19 -3.30; O 127: -3.15 1.36 -1.20; O 81: -0.05 -3.18 -1.77; Zn 69: 2.41 -1.73 2.13; O 153: 3.55 0.03 -1.24; O 118: 0.98 -1.01 3.66; In 0: 0.65 2.22 -4.28; In 12: -3.86 -0.73 -0.78", "about_this_form": ["In r²SCAN this form's highest filled level lies over the conduction edge or within 0.6 eV of it, so in a larger cell the band may take its electrons."], "electrons": "one more than O²⁻, OH⁻, H⁻ and H₂ need", "spin's_spread": {"r²SCAN": 0.066, "LAK": 0.062, "HSE06": 0.052}, "atom_with_the_most_spin_in_its_sphere": {"r²SCAN": "In 21", "LAK": "In 21", "HSE06": "In 21"}, "nuclei,_which_are_any_H_and_the_atoms_with_the_most_spin_or_contact_density": [{"nucleus": "¹¹⁵In of atom 21", "neighbours": "O at 2.07, 2.09, 2.28, 2.37 and 2.37 Å; nearest metal Zn at 3.14 Å", "from_the_defect_Å": 2.11, "in_the_perfect_film": "O at 2.07, 2.07, 2.11, 2.28, 2.39 and 2.48 Å; nearest metal Zn at 3.10 Å", "moved_from_there_Å": 0.07, "spin_in_s,_p_and_d": {"r²SCAN": "0.081 0.045 0.004", "LAK": "0.084 0.047 0.003", "HSE06": "0.094 0.046 0.005"}, "isotropic_coupling_MHz": {"r²SCAN": 2487, "LAK": 2351, "HSE06": 2667}, "principal_values_MHz": {"r²SCAN": [2438, 2441, 2582], "LAK": [2298, 2301, 2453], "HSE06": [2613, 2617, 2770]}}, {"nucleus": "¹¹⁵In of atom 15", "neighbours": "O at 2.14, 2.16, 2.18, 2.22 and 2.31 Å; nearest metal Ga at 3.11 Å", "from_the_defect_Å": 2.08, "in_the_perfect_film": "O at 2.05, 2.17, 2.18, 2.21, 2.24 and 2.42 Å; nearest metal Ga at 3.12 Å", "moved_from_there_Å": 0.08, "spin_in_s,_p_and_d": {"r²SCAN": "0.051 0.033 0.006", "LAK": "0.053 0.036 0.005", "HSE06": "0.057 0.033 0.007"}, "isotropic_coupling_MHz": {"r²SCAN": 1537, "LAK": 1457, "HSE06": 1607}, "principal_values_MHz": {"r²SCAN": [1497, 1500, 1612], "LAK": [1414, 1416, 1540], "HSE06": [1566, 1568, 1688]}}, {"nucleus": "¹⁷O of atom 152", "neighbours_(and_how_many_O_each_metal_has)": "Zn at 1.90 Å (4 O), In at 2.09 Å (5 O), In at 2.10 Å (6 O)", "from_the_defect_Å": 2.92, "in_the_perfect_film": "Zn at 1.89 Å (4 O), In at 2.06 Å (6 O), In at 2.11 Å (6 O)", "moved_from_there_Å": 0.11, "spin_in_s,_p_and_d": {"r²SCAN": "0.007 0.033 0.000", "LAK": "0.007 0.037 0.000", "HSE06": "0.007 0.033 0.000"}, "isotropic_coupling_MHz": {"r²SCAN": -60.7, "LAK": -60.8, "HSE06": -65.0}, "principal_values_MHz": {"r²SCAN": [-54.1, -54.4, -73.7], "LAK": [-54.0, -54.6, -73.7], "HSE06": [-58.0, -58.3, -78.6]}}, {"nucleus": "¹⁷O of atom 149", "neighbours_(and_how_many_O_each_metal_has)": "Zn at 2.02 Å (4 O), In at 2.15 Å (6 O), In at 2.24 Å (6 O), In at 2.31 Å (5 O)", "from_the_defect_Å": 3.21, "in_the_perfect_film": "Zn at 2.01 Å (4 O), In at 2.13 Å (6 O), In at 2.19 Å (6 O), In at 2.42 Å (6 O)", "moved_from_there_Å": 0.03, "spin_in_s,_p_and_d": {"r²SCAN": "0.005 0.033 0.000", "LAK": "0.005 0.034 0.000", "HSE06": "0.005 0.032 0.000"}, "isotropic_coupling_MHz": {"r²SCAN": -41.8, "LAK": -42.3, "HSE06": -44.9}, "principal_values_MHz": {"r²SCAN": [-35.2, -35.3, -54.8], "LAK": [-36.0, -36.0, -55.0], "HSE06": [-38.1, -38.4, -58.3]}}, {"nucleus": "¹¹⁵In of atom 0", "neighbours": "O at 2.10, 2.17, 2.17, 2.23, 2.26 and 2.32 Å; nearest metal Zn at 3.03 Å", "from_the_defect_Å": 4.86, "in_the_perfect_film": "O at 2.06, 2.16, 2.18, 2.24, 2.30 and 2.30 Å; nearest metal Zn at 3.00 Å", "moved_from_there_Å": 0.06, "spin_in_s,_p_and_d": {"r²SCAN": "0.007 0.003 0.001", "LAK": "0.007 0.004 0.001", "HSE06": "0.007 0.004 0.001"}, "isotropic_coupling_MHz": {"r²SCAN": 212, "LAK": 182, "HSE06": 198}, "principal_values_MHz": {"r²SCAN": [208, 209, 220], "LAK": [178, 178, 190], "HSE06": [194, 194, 207]}}, {"nucleus": "¹¹⁵In of atom 12", "neighbours": "O at 2.07, 2.15, 2.23, 2.24, 2.25 and 2.34 Å; nearest metal Ga at 3.09 Å", "from_the_defect_Å": 4.01, "in_the_perfect_film": "O at 2.08, 2.13, 2.23, 2.24, 2.25 and 2.36 Å; nearest metal Ga at 3.09 Å", "moved_from_there_Å": 0.03, "spin_in_s,_p_and_d": {"r²SCAN": "0.002 -0.001 0.000", "LAK": "0.002 -0.001 0.000", "HSE06": "0.002 -0.001 0.000"}, "isotropic_coupling_MHz": {"r²SCAN": 77.1, "LAK": 58.0, "HSE06": 70.6}, "principal_values_MHz": {"r²SCAN": [76.7, 77.0, 77.5], "LAK": [57.6, 57.9, 58.4], "HSE06": [70.4, 70.5, 71.0]}}], "ESR_pattern's_standard_deviation_mT": {"whole": {"r²SCAN": 301.3, "LAK": 284.8, "HSE06": 320.5}, "without_the_nucleus_that_adds_most": {"r²SCAN": 160.0, "LAK": 151.2, "HSE06": 166.8}}, "run_times": ["r²SCAN single point with spin, and hyperfine couplings, in VASP (167 atoms): 2,722 s on 16 vCPUs (AMD EPYC).", "LAK single point with spin, and hyperfine couplings, in VASP (167 atoms): 2,495 s on 16 vCPUs (AMD EPYC).", "HSE06 single point with spin, and hyperfine couplings, in VASP (167 atoms): 4,975 s on 32 vCPUs (AMD EPYC)."]}